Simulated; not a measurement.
{"formula": "Sb2Te2Se", "space_group": "R-3m", "property": "point defect", "of": {"defect": "Se on Te's site"}, "method": {"name": "DD-RSH-CAM supercell at one k-point, with the atoms held where r²SCAN+rVV10 left them after a search in PBEsol, and corrected for its size", "program": "VASP 6.6.1, with our DFT code for the band gap and the permittivities, and pydefect 0.10.1 for the correction", "known_error": "This sort of defect wasn't checked systematically, but donors' levels deeper than 0.1 eV were 0.4 eV from measured ones on average, and anion vacancies' 0.2 eV."}, "notes": ["Those differ slightly, which adds to the error of any difference between the runs, and can by itself fail a check.", "An electron that might trap itself beside it wasn't sought. Only the nearest neighbours are listed, so longer bonds may be left out.", "The remaining notes are on the crystal's structure and ground state.", "The ground state's two gaps alone don't show whether spin–orbit coupling has inverted the bands.", "Without spin–orbit coupling, a narrow gap in r²SCAN+rVV10 of a compound of Sb, Te, Hg or Tl can be too wide as well as too narrow.", "With spin–orbit coupling a gap in r²SCAN+rVV10 is usually too narrow, unless the bands are inverted, so it needn't be nearer the real one than the gap without."], "caution": "Some of these results are doubtful; see the notes after them.", "structure": {"cell": {"a": 4.199, "c": 30.499}, "sites": [["Sb", "6c", 0, 0, 0.3919], ["Te", "6c", 0, 0, 0.218], ["Se", "3a", 0, 0, 0]], "relaxed_in": "r²SCAN+rVV10", "starting_structure": "a measured one from the Crystallography Open Database"}, "values": {"host_band_gap_eV": 0.21, "stable_charges": [0], "transition_levels": []}, "ground_state": {"method": "r²SCAN+rVV10", "program": "our DFT code", "energy_above_hull_meV_per_atom": 0, "magnetic_order": "none"}, "notes_on_the_results": {"notes": ["Charges from +2 to −2 were calculated, in a supercell of 50 atoms whose images lie 11.1 Å apart. There, at one mean-value k-point, away from Γ, VASP relaxed 13 defect structures with PBEsol, and then, with r²SCAN+rVV10, the best at each charge that the defect held. A relaxation stops, often at its first step in the second functional, once it is predicted to gain under 4 meV more in the first or 8 meV in the second, and that gain is counted. One that runs out of steps may have up to 50 meV left. The size correction (after Kumagai and Oba) uses a static permittivity of 20 to 151 by axis, from our DFT code's perturbation theory with r²SCAN. That functional gives this crystal a direct gap of only 0.21 eV, so the permittivity is a rough one, from a coarse k-mesh that avoids the points of high symmetry.", "VASP then ran DD-RSH-CAM on one of the defect's structures and on the perfect cell, with the atoms held. Those are the states that were stable in r²SCAN or might become so, and the hybrid hasn't tested any other charge. The valence-band top is the perfect cell's highest level, moved by r²SCAN's step from its k-point to the true top, and the gap of 0.2 eV is DD-RSH-CAM's by our DFT code. These values leave out spin–orbit coupling, which narrows the ground state's gap by 0.11 eV. DD-RSH-CAM's share of exact exchange falls from 100% at short range to 4% at long range, which is the inverse of the crystal's electronic permittivity, and is half way between at 0.4 Å.", "The defect is neutral at every Fermi level, with no level found in the gap. No positive state was found to be stable in the gap. No negative state was found to be stable in the gap.", "Counting from the valence-band top, the study from r²SCAN+rVV10's energies, in HSE06's gap of 0.3 eV, has no level in the gap.", "At a charge of 0, it has 3 Sb at 2.80 Å, where Te had 3 Sb at 2.98 Å, and lies 0.3 Å off the site.", "The remaining notes are on the crystal's structure and ground state.", "Learned potentials relaxed some other structures of this formula and put them higher, and DFT didn't calculate them, so one may still be lower."]}, "run_times": {"this_property": ["Our DFT code, r²SCAN DFPT permittivity and Born charges with their ground state (5 atoms, 338 k-points, further k-points of its own for the field's response): 42 s on 16 vCPUs (AMD EPYC).", "Our DFT code, RPA@r²SCAN dielectric matrix at one q-point with its ground state (5 atoms, 4 k-points, 648 empty bands, 150 eV screening cutoff): 6 s on 16 vCPUs (AMD EPYC).", "Our DFT code, DD-RSH-CAM single point (5 atoms, 100 k-points): 19 s on 16 vCPUs (AMD EPYC).", "Our DFT code, DD-RSH-CAM's screened stand-in single point with band energies, 4 runs (5 atoms, 100 k-points): from 35 s to 47 s (both of those: bands at 3 k-points) on 16 vCPUs (AMD EPYC), summing to 2.6 min.", "Our DFT code, r²SCAN single point, 2 runs (5 atoms): 6 s (100 k-points) and 8 s (338 k-points) on 4 vCPUs (AMD EPYC).", "Our DFT code, r²SCAN single point with band energies, 4 runs (5 atoms): from 3 s (121 k-points, bands at 4 k-points) to 10 s (169 k-points, bands at 88 k-points) on 4 vCPUs (AMD EPYC), summing to 22 s.", "Our DFT code, HSE06 single point with band energies, 4 runs (5 atoms, 100 k-points): from 37 s (bands at 3 k-points) to 56 s (bands at 4 k-points) on 16 vCPUs (AMD EPYC), summing to 3.1 min.", "Our DFT code, r²SCAN DFPT permittivity and Born charges with their ground state (5 atoms, 64 k-points): 3.5 min on 4 vCPUs (AMD EPYC).", "Our DFT code, r²SCAN DFPT Γ-point phonons with their ground state (5 atoms, 64 k-points): 4.2 min on 4 vCPUs (AMD EPYC).", "pydefect, finite-size charge corrections, 12 runs: 2 to 3 s each on 4 vCPUs (AMD EPYC), summing to 33 s.", "Its runs, timed or not, include those on the perfect crystal, and the semilocal search for the defect's structures."]}}